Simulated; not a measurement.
{"formula": "LaAlSi2", "space_group": "P-3m1", "property": "Seebeck coefficient against doping and temperature", "of": {"carriers": "holes"}, "method": {"name": "Boltzmann equation at a constant relaxation time, on r²SCAN's bands with spin–orbit coupling", "program": "The DFT code and BoltzTraP2 26.3.1", "known_error": "In our tests on six undoped semimetals at 300 K, it had the wrong sign in four, and missed the measured coefficients by 9 to 177 μV/K. In later tests with the DFT code on ScAs and WSi₂, whose bands overlap by over 1 eV, it had the right signs, and missed their small coefficients by up to 7 μV/K. Our only test on a doped crystal whose bands overlap by over 0.1 eV in r²SCAN was Cu₃SbSe₄, which is really a semiconductor, and there it missed measured coefficients by up to 340 μV/K."}, "notes": ["Each mass is that of one parabolic band with as many holes and the same conductivity or Seebeck coefficient. Those are of the holes alone, and count the undoped crystal's own among them.", "The values without an axis are for grains of all orientations side by side.", "While one sign of carrier conducts, the coefficient depends on how the relaxation time changes with energy, and not on its length. The second set of values has scattering in proportion to the density of states, which in doped crystals missed measurements by more, nearly always falling short, and sometimes had the wrong sign. Among undoped semimetals it had the measured sign in CoSi, NbP, NbAs, TaAs and ScAs, but on r²SCAN's bands not in Fe₂VAl.", "Doping only moves the Fermi level in the static crystal's bands, which is crude at 10²¹ per cm³. Phonon drag and polarons are left out, and whether the crystal can be so doped or so heated isn't calculated."], "caution": "Some of these results are doubtful; see the notes after them.", "structure": {"cell": {"a": 4.173, "c": 11.535}, "sites": [["La", "2c", 0, 0, 0.1833], ["Al", "2d", "1/3", "2/3", 0.4196], ["Si", "2d", "1/3", "2/3", 0.0052], ["Si", "2d", "1/3", "2/3", 0.641]], "relaxed_in": "r²SCAN", "starting_structure": "a measured one from the Crystallography Open Database"}, "values": {"seebeck_coefficient_microvolt_per_K": null}, "ground_state": {"method": "r²SCAN", "program": "dft", "energy_above_hull_meV_per_atom": 0, "magnetic_order": "none"}, "notes_on_the_results": {"notes": ["The interpolation misses further points by about 27 meV, which is more than our check allows. So the figures are only a guide, and aren't counted as this crystal's values.", "The undoped crystal's own electrons and holes change the coefficient by 10 μV/K or more up to 10²¹ per cm³ at 300 K, up to 10²¹ at 600 K and up to 10²¹ at 900 K, and the second set's often at heavier doping and lower temperature too. Those values, of which some even have their sign reversed, hang on the overlap, and on giving electrons and holes the same relaxation time. r²SCAN can close a real gap.", "The bands have an overlap of 1.48 eV, against an overlap of 1.51 eV without spin–orbit coupling. A narrow gap or an overlap can change much with the method, and these results with it. r²SCAN puts empty f bands too low and filled ones too high, so these results would be unreliable if the narrow f bands of La lay near a band edge, which this calculation doesn't tell.", "Within 0.3 eV of their top, the valence bands have maxima at K (2 valleys). Valleys with a barrier of under 15 meV between them count as one.", "BoltzTraP2 interpolated the bands from 732 k-points that symmetry leaves distinct, and misses further points in and around the overlap by about 27 meV.", "If the real crystal has a gap, even HSE06 may leave it too narrow or closed, since the structure was relaxed without one, which can move the bonds that set it.", "The undoped values hang on the overlap, and the coefficient above all on the assumption that electrons and holes have the same relaxation time.", "No doping that was calculated gives the coefficient the carriers' own sign, so they have no power factor."]}, "run_times": {"this_property": ["r²SCAN+SOC single point with band energies, 4 runs (8 atoms, 400 k-points): from 15 s (bands at 31 k-points) to 65 s (bands at 266 k-points) on 16 vCPUs (AMD EPYC), summing to 2.5 min.", "BoltzTraP2, band interpolation and Boltzmann transport (8 atoms, 15 bands, 732 irreducible k-points): 30 s on 4 vCPUs (AMD EPYC).", "BoltzTraP2, band interpolation and search for valleys (8 atoms, 15 bands, 732 irreducible k-points): 24 s on 4 vCPUs (AMD EPYC).", "Together these used 44 vCPU-minutes."]}}